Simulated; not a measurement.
{"formula": "Sc2Mo3Si4", "space_group": "Pnma", "property": "Seebeck coefficient against doping and temperature", "of": {"carriers": "electrons"}, "method": {"name": "Boltzmann equation at a constant relaxation time, on HSE06's bands with spin–orbit coupling, as our own script fitted them to its levels and r²SCAN's", "program": "The DFT code and BoltzTraP2 26.3.1", "known_error": "In our tests on five undoped semimetals at 300 K, it had the wrong sign in two, and missed the measured coefficients by 8 to 79 μV/K, while it gave another, Fe₂VAl, a false gap of about 1 eV. In later tests with the DFT code on ScAs and WSi₂, whose bands overlap by over 1 eV, it had the right signs, and missed their small coefficients by up to 7 μV/K. In our tests on 16 doped crystals with gaps under 1 eV in r²SCAN, it missed 66 measured coefficients by 20 μV/K in the median, and nine in ten by under 70."}, "notes": ["BoltzTraP2 interpolated the bands from 462 k-points that symmetry leaves distinct, and misses further points near the edges by about 4 meV.", "Each mass is that of one parabolic band with as many electrons and the same conductivity or Seebeck coefficient. Those are of the electrons alone, and count the undoped crystal's own among them.", "The values without an axis are for grains of all orientations side by side.", "While one sign of carrier conducts, the coefficient depends on how the relaxation time changes with energy, and not on its length. The second set of values has scattering in proportion to the density of states, which in doped crystals missed measurements by more, nearly always falling short, and sometimes had the wrong sign. Among undoped semimetals it had the measured sign in CoSi, NbP, NbAs, TaAs and ScAs, but on r²SCAN's bands not in Fe₂VAl.", "Doping only moves the Fermi level in the static crystal's bands, which is crude at 10²¹ per cm³. Phonon drag and polarons are left out, and whether the crystal can be so doped or so heated isn't calculated."], "caution": "Some of these results are doubtful; see the notes after them.", "structure": {"cell": {"a": 6.539, "b": 12.628, "c": 6.774}, "sites": [["Sc", "8d", 0.0032, 0.0929, 0.1697], ["Mo", "4c", 0.1651, 0.25, 0.4943], ["Mo", "8d", 0.1708, 0.6236, 0.3334], ["Si", "4c", 0.0329, 0.25, 0.8749], ["Si", "4c", 0.299, 0.25, 0.1383], ["Si", "8d", 0.1642, 0.0449, 0.5372]], "relaxed_in": "r²SCAN", "starting_structure": "a calculated one from the Materials Project"}, "values": {"net_doping_per_cm3": [1e+18, 1e+19, 1e+20, 1e+21], "seebeck_coefficient_microvolt_per_K": {"300 K": [13, 8, -36, -53], "600 K": [2, 0, -16, -77], "900 K": [-9, -10, -18, -69]}, "seebeck_coefficient_with_scattering_by_density_of_states_microvolt_per_K": {"300 K": [8, 6, -11, -30], "600 K": [-18, -19, -24, -43], "900 K": [-28, -28, -30, -42]}, "seebeck_coefficient_by_axis_microvolt_per_K": {"a": {"300 K": [-23, -28, -64, -57], "600 K": [-44, -46, -60, -94], "900 K": [-58, -58, -66, -100]}, "b": {"300 K": [23, 17, -43, -57], "600 K": [32, 30, 10, -69], "900 K": [35, 34, 25, -39]}, "c": {"300 K": [36, 33, 2, -38], "600 K": [9, 8, -1, -61], "900 K": [-25, -25, -29, -67]}}, "conductivity_over_relaxation_time_1e18_per_ohm_m_s": {"300 K": [8.2, 8.2, 8.5, 25], "600 K": [15, 15, 15, 25], "900 K": [22, 22, 22, 27]}, "conductivity_over_relaxation_time_by_axis_1e18_per_ohm_m_s": {"a": {"300 K": [7.8, 7.9, 8.8, 28], "600 K": [14, 14, 15, 29], "900 K": [22, 22, 22, 32]}, "b": {"300 K": [8.2, 8.2, 8.6, 32], "600 K": [19, 19, 19, 30], "900 K": [29, 29, 29, 33]}, "c": {"300 K": [8.5, 8.4, 8.1, 14], "600 K": [12, 12, 12, 15], "900 K": [14, 14, 14, 17]}}, "undoped_seebeck_coefficient_microvolt_per_K": {"300 K": 14, "600 K": 2, "900 K": -9}, "undoped_seebeck_coefficient_with_scattering_by_density_of_states_microvolt_per_K": {"300 K": 8, "600 K": -18, "900 K": -28}, "undoped_seebeck_coefficient_by_axis_microvolt_per_K": {"a": {"300 K": -23, "600 K": -44, "900 K": -57}, "b": {"300 K": 24, "600 K": 33, "900 K": 35}, "c": {"300 K": 37, "600 K": 9, "900 K": -25}}, "undoped_conductivity_over_relaxation_time_1e18_per_ohm_m_s": {"300 K": 8.2, "600 K": 15, "900 K": 22}, "undoped_conductivity_over_relaxation_time_by_axis_1e18_per_ohm_m_s": {"a": {"300 K": 7.8, "600 K": 14, "900 K": 22}, "b": {"300 K": 8.2, "600 K": 19, "900 K": 29}, "c": {"300 K": 8.5, "600 K": 12, "900 K": 14}}, "undoped_carriers_of_each_sign_per_cm3": {"300 K": 9.1e+19, "600 K": 2.7e+20, "900 K": 5.2e+20}, "fermi_level_above_the_conduction_band_bottom_eV": {"300 K": [0.03, 0.03, 0.05, 0.16], "600 K": [0.04, 0.04, 0.05, 0.15], "900 K": [0.05, 0.05, 0.06, 0.14]}, "conductivity_mass_in_electron_masses": {"300 K": [0.71, 0.71, 0.74, 1.1], "600 K": [1.0, 1.0, 1.0, 1.2], "900 K": [1.2, 1.2, 1.3, 1.4]}, "seebeck_mass_in_electron_masses": {"300 K": [2.0, 2.0, 2.0, 1.8], "600 K": [1.9, 1.9, 1.9, 1.8], "900 K": [1.8, 1.8, 1.8, 1.7]}, "highest_power_factor_over_relaxation_time_1e10_W_per_m_K2_s": {"300 K": 7.4, "600 K": 15, "900 K": 13}, "doping_at_that_power_factor_per_cm3": {"300 K": 5e+20, "600 K": 1e+21, "900 K": 1e+21}, "seebeck_coefficient_at_that_power_factor_microvolt_per_K": {"300 K": -69, "600 K": -77, "900 K": -69}, "overlap_of_these_bands_eV": 0.04}, "ground_state": {"method": "r²SCAN", "program": "dft", "energy_above_hull_meV_per_atom": 0, "magnetic_order": "none"}, "notes_on_the_results": {"notes": ["The bands are r²SCAN's, corrected by a fit to HSE06's own levels at 59 k-points. Near the edges the fit misses a point that is left out of it by about 20 meV, on average.", "The bands have an overlap of 0.04 eV, against an overlap of 0.08 eV in r²SCAN with spin–orbit coupling. A narrow gap or an overlap can change much with the method, and these results with it.", "Within 0.3 eV of their bottom, the conduction bands have minima at a point near k = (0, 0.31, 0) (2 valleys), at a point near k = (0.17, 0.14, 0.1) (4 valleys, 0.04 eV higher), at a point near k = (0, 0.08, 0.2) (2 valleys, 0.05 eV higher) and at a point near k = (0.23, 0, 0.38) (4 valleys, 0.09 eV higher). Here k is in the reciprocal axes of the conventional cell. Near the valence band's top the fit misses one of HSE06's own levels by 63 meV. Near the conduction band's bottom the fit misses one of HSE06's own levels by 34 meV, so a valley there may be only the fit's, and the electrons' masses and coefficients may be well off. Valleys with a barrier of under 15 meV between them count as one.", "If the real crystal has a gap, even HSE06 may leave it too narrow or closed, since the structure was relaxed without one, which can move the bonds that set it.", "The undoped crystal's own electrons and holes change the coefficient by 10 μV/K or more up to 10²⁰ per cm³ at 300 K, up to 10²¹ at 600 K and up to 10²¹ at 900 K, and the second set's often at heavier doping and lower temperature too. Those values, of which some even have their sign reversed, hang on the overlap, and on giving electrons and holes the same relaxation time.", "The undoped values hang on the overlap, and the coefficient above all on the assumption that electrons and holes have the same relaxation time. At 600 K the two sets disagree even in its sign, so the bands alone don't settle it.", "The highest power factor is sought among the dopings of 10¹⁷ to 10²¹ per cm³ that give the coefficient the carriers' own sign, and leave the Fermi level within 0.5 eV of the overlap. At 600 and 900 K it is still rising at one of those limits. At 300, 600 and 900 K its coefficient is under 100 μV/K in size, so the carriers' own conduction of heat would leave a poor thermoelectric.", "The remaining notes are on the crystal's structure and ground state.", "Learned potentials relaxed some other structures of this formula and put them higher, and DFT didn't calculate them, so one may still be lower."]}, "run_times": {"this_property": ["r²SCAN+SOC single point with band energies, 18 runs (36 atoms, 100 k-points): from 77 s (bands at 4 k-points) to 4.3 min (bands at 42 k-points) on 16 vCPUs (Intel Xeon), summing to 46 min.", "Gaussian-process model of a hybrid's correction to the bands, 5 runs: 3 to 7 s each on 4 vCPUs (AMD EPYC), summing to 27 s.", "HSE06+SOC single point with band energies, 9 runs (36 atoms, 8 k-points, bands at 6 k-points, light settings): 2.1 to 7.0 min each on 32 vCPUs, summing to 47 min.", "BoltzTraP2, band interpolation and Boltzmann transport (36 atoms, 22 bands, 462 irreducible k-points): 10 s on 4 vCPUs (AMD EPYC).", "BoltzTraP2, band interpolation and search for valleys (36 atoms, 22 bands, 462 irreducible k-points): 6 s on 4 vCPUs (AMD EPYC).", "Together these used 38 vCPU-hours."]}}